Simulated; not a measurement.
{"formula": "SrCuV2O7", "space_group": "Pnma", "property": "surface energy and band edges", "of": {"face": "(0 0 1)", "termination": "3 O, with Cu (out of SrCuVO) at 0.33 Å, V (out of VO) at 0.56 Å, 2 O at 1.69 Å, O (out of VO) at 2.21 Å, SrVO (out of SrCuVO) at 2.34 Å and 3 O at 3.70 Å beneath it as cut"}, "method": {"name": "r²SCAN on a slab", "program": "dft"}, "notes": ["The cut isn't flat, but goes round some atoms.", "The slab is bare and stoichiometric. A learned potential (PET-OMat) chose its cut and starting positions, from which r²SCAN relaxed it, with its middle held.", "The remaining notes are on the crystal's structure and ground state.", "r²SCAN can choose the wrong magnetic order, or give one to a crystal that really has none."], "caution": "The crystal's structure or ground state is in some doubt; see the notes after the results.", "structure": {"cell": {"a": 14.441, "b": 5.453, "c": 7.409}, "sites": [["Sr", "4c", 0.2, 0.25, 0.1184], ["Cu", "4c", 0.1368, 0.25, 0.6116], ["V", "4c", 0.3887, 0.25, 0.8571], ["V", "4c", 0.4111, 0.25, 0.3865], ["O", "4c", 0.0247, 0.25, 0.1342], ["O", "4c", 0.3696, 0.25, 0.6175], ["O", "4c", 0.4945, 0.25, 0.9265], ["O", "8d", 0.1417, 0.0008, 0.7959], ["O", "8d", 0.1713, 0.4982, 0.4357]], "relaxed_in": "r²SCAN", "starting_structure": "a measured one from the Crystallography Open Database", "slab": {"atoms": 88, "thickness_A": 14.8, "surface_cell": {"a": 5.45, "b": 14.44, "gamma": 90.0}}}, "values": {"surface_energy_J_per_m2": null, "ionisation_energy_eV": null, "electron_affinity_eV": null}, "ground_state": {"method": "r²SCAN", "program": "dft", "energy_above_hull_meV_per_atom": 7, "magnetic_order": "ferromagnetic", "kind_of_order_is_decided_in_this_method": false}, "notes_on_the_results": {"notes": ["The slab, or the cell that it's set against, may not have kept the crystal's state of spins and orbitals, since the slab has under a quarter of that cell's gap. More than 3.5 Å below the face, neighbouring atoms move 1.2 Å against each other as the slab relaxes, so it may no longer be a piece of this crystal. So its figures are unreliable, and none is given as a value.", "The cut breaks 10.2 Cu–O (1.94 Å) and 10.2 Sr–O (2.68 to 2.97 Å) bonds per nm², for the two new faces together.", "The remaining notes are on the crystal's structure and ground state.", "The magnetic order is undecided, since the lowest states are too close to rank with confidence.", "Without a U, the gap in r²SCAN of a compound with moments on an open d shell can be several times too narrow."], "on_the_method": {"known_error": "None applies, since it gives no value."}}, "run_times": {"this_property": ["The learned potential PET-OMat, first guess at the structure, which DFT may not use (44 atoms): 12 s on 4 vCPUs (AMD EPYC).", "The learned potential PET-OMat, screening and relaxations of candidate slabs, 4 runs: from 9.2 min (at most 96 atoms, 1 face) to 47 min (at most 200 atoms, 11 faces) on 16 vCPUs (AMD EPYC), summing to 84 min.", "r²SCAN relaxation in a fixed cell, 7 runs (spin-polarised, cell with vacuum): from 31 s (44 atoms, 9 k-points, 5 steps) to 9.8 min (176 atoms, 6 k-points, 7 steps) on 16 vCPUs (AMD EPYC), summing to 24 min.", "r²SCAN single point, 13 runs (spin-polarised): from 21 s (44 atoms, 24 k-points) to 6.7 min (176 atoms, 8 k-points, cell with vacuum) on 16 vCPUs (AMD EPYC), summing to 24 min.", "r²SCAN single point (44 atoms, 6 k-points, spin-polarised, cell with vacuum): 61 s on 4 vCPUs (AMD EPYC).", "r²SCAN single point with band energies, 4 runs (spin-polarised): from 16 s (44 atoms, 18 k-points, bands at 1 k-point) to 14 min (176 atoms, 8 k-points, bands at 18 k-points, cell with vacuum) on 16 vCPUs (AMD EPYC), summing to 24 min.", "HSE06 single point with band energies (44 atoms, 18 k-points, bands at 2 k-points, spin-polarised): 93 s on 32 vCPUs (AMD EPYC).", "HSE06 single point, 3 runs (spin-polarised, cell with vacuum): from 2.4 min (44 atoms, 6 k-points) to 6.6 min (88 atoms, 3 k-points) on 16 vCPUs (AMD EPYC), summing to 14 min.", "Together these used 46 vCPU-hours.", "These runs were for 4 cuts of its faces together."]}}